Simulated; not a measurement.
{"formula": "Zr3Ni2PdZn3", "space_group": "P-62m", "property": "relaxed structure and formation energy", "method": {"name": "r²SCAN", "program": "dft", "known_error": "On alloys and other crystals with few anions or none in our tests, it missed measured formation enthalpies by 0.05 eV per atom and volumes by 1.5% on average. Its competing phases and elements may have used any of our builds. Put on one zero, their energies agreed within 0.13 meV per atom in nine of ten, but about one magnetic run in fifty ended in another state."}, "notes": ["A learned potential took the relaxation's first steps, and DFT finished it. No distortion of lower symmetry was looked for, except any that an order of spins or orbitals brings, so the crystal may be unstable against one.", "The hull is built from a list of measured and predicted phases of these elements, in the same method. Most of those were relaxed by a learned potential and then loosely by DFT, which in a few left the potential's cell as it was.", "In our tests the cohesive energies of 22 transition metals missed by 0.4 eV per atom on average, and a compound carries its elements' errors in proportion.", "The states at the Fermi level are averaged over about 0.1 eV.", "Our list of phases has no other structure of this formula, so none was compared."], "values": {"formation_energy_eV_per_atom": -0.507, "energy_above_hull_meV_per_atom": 0, "cohesive_energy_eV_per_atom": 4.38, "band_gap_eV": 0.0, "states_at_fermi_level_per_eV_per_atom": 0.64, "unenhanced_sommerfeld_coefficient_mJ_per_K2_per_mol_of_atoms": 1.5, "density_g_per_cm3": 7.99, "volume_Å3_per_atom": 16.01, "magnetic_order": "none", "dimensions_of_bonding": 3, "is_polar": false, "nearest_neighbours_Å": {"Pd–Zn": 2.56, "Ni–Zn": 2.57, "Zr–Ni": 2.72}, "neighbours": {"Zr": "4 Ni at 2.72 Å, 6 Zn (2 at 2.81 and 4 at 3.03 Å), 1 Pd at 2.84 Å and 2 Zr at 3.40 Å", "Ni": "3 Zn at 2.57 Å and 6 Zr at 2.72 Å", "Pd": "6 Zn at 2.56 Å and 3 Zr at 2.84 Å", "Zn": "2 Pd at 2.56 Å, 2 Ni at 2.57 Å and 6 Zr (2 at 2.81 and 4 at 3.03 Å)"}, "shortest_distances_of_other_pairs_Å": {"Zn–Zn": 3.31, "Ni–Ni": 3.4, "Pd–Pd": 3.4}, "lowest_mixture_of_other_formulas": [{"formula": "ZrNiZn", "space_group": "P-62m", "share_of_atoms": 0.667, "formation_energy_eV_per_atom": -0.448, "structure_is_from": "OQMD"}, {"formula": "ZrPdZn", "space_group": "P-62m", "share_of_atoms": 0.333, "formation_energy_eV_per_atom": -0.6, "structure_is_from": "our own calculations"}], "energy_above_that_mixture_meV_per_atom": -9}, "structure": {"cell": {"a": 6.993, "c": 3.402}, "sites": [["Zr", "3f", 0.4065, 0, 0], ["Ni", "2d", "1/3", "2/3", 0.5], ["Pd", "1a", 0, 0, 0], ["Zn", "3g", 0.7267, 0, 0.5]], "relaxed_in": "r²SCAN", "before_relaxation": {"source": "a calculated one from the Open Quantum Materials Database", "space_group": "P-62m", "cell": {"a": 6.988, "c": 3.459}, "sites": [["Zr", "3f", 0.409, 0, 0], ["Ni", "2d", "1/3", "2/3", 0.5], ["Pd", "1a", 0, 0, 0], ["Zn", "3g", 0.7288, 0, 0.5]]}}, "notes_on_the_results": {"notes": ["The formation energy is relative to ω-Zr (lower in r²SCAN than its usual form), ferromagnetic fcc Ni, fcc Pd (ferromagnetic in r²SCAN, unlike the real metal; the moments lower that metal by about 10 meV per Pd atom) and hcp Zn.", "The relaxed crystal is itself among the listed phases, one from OQMD.", "No lower state came from starting with parallel or opposed spins."]}, "run_times": {"relaxation_and_ground_state": ["The learned potential PET-OMat, first guess at the structure, which DFT may not use (9 atoms): 6 s on 4 vCPUs (AMD EPYC).", "r²SCAN single point, 9 runs: from 11 s (9 atoms, 250 k-points, light settings) to 35 s (18 atoms, 5×5×5 k-mesh, spin-polarised, light settings) on 4 vCPUs (AMD EPYC), summing to 3.0 min.", "r²SCAN single point, 3 runs (18 atoms, 180 k-points, spin-polarised, light settings): 25 to 28 s each on 16 vCPUs (AMD EPYC), summing to 79 s.", "r²SCAN relaxation (9 atoms, 297 k-points, 6 steps): 24 s on 4 vCPUs (AMD EPYC).", "r²SCAN single point with band energies (9 atoms, 432 k-points, bands at 158 k-points): 13 s on 16 vCPUs (AMD EPYC).", "Together these used 39 vCPU-minutes."]}}